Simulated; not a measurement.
{"formula": "BaMnO3", "space_group": "P6_3/mmc", "property": "relaxed structure and ground state", "method": {"name": "rev-vdW-DF2", "program": "VASP 6.6.1", "in_general": "The crystal is relaxed with density functional theory in VASP, a plane-wave PAW code, using rev-vdW-DF2, a nonlocal van der Waals functional, with spin. DFT starts from a learned potential's guess (PET-MAD or PET-OMat) where that lies near the starting structure, and from the starting structure too where the guess goes far. A few collinear magnetic orders are tried wherever a moment survives, and the relaxation keeps the starting symmetry unless such an order lowers it. All this is at 0 K, for perfectly ordered crystals, without zero-point energy, spin–orbit coupling or a Hubbard U. VASP gives the energies, forces and stresses, and our own optimiser moves the atoms and the cell, with the stress corrected for the finite cutoff.", "caveats": ["This functional's exchange is a GGA's, which makes a magnetic insulator's gap far too narrow, or closes it. In our test rev-vdW-DF2 gave NiCl₂ 1.0 eV, where HSE06 gave 4.2."]}, "notes": ["This functional's exchange is a GGA's, which makes a magnetic insulator's gap far too narrow, or closes it. In our test rev-vdW-DF2 gave NiCl₂ 1.0 eV, where HSE06 gave 4.2."], "values": {"volume_Å3_per_atom": 13.37, "density_g_per_cm3": 5.97, "formation_energy_eV_per_atom": -2.514, "band_gap_eV": 1.73, "least_direct_gap_eV": 1.92, "magnetic_order": "antiferromagnetic", "net_spin_moment_μB_per_formula_unit": 0.0, "largest_atomic_spin_moment_μB": 2.16}, "structure": {"cell": {"a": 5.688, "c": 4.772}, "sites": [["Ba", "2c", "1/3", "2/3", 0.25], ["Mn", "2a", 0, 0, 0], ["O", "6h", 0.8497, 0.6994, 0.25]], "relaxed_in": "rev-vdW-DF2", "starting_structure": "a calculated one from the Materials Project", "before_relaxation": {"space_group": "P6_3mc", "cell": {"a": 5.721, "c": 4.882}, "sites": [["Ba", "2b", "1/3", "2/3", 0], ["Mn", "2a", 0, 0, 0.2344], ["O", "6c", 0.1477, 0.8523, 0.4842]]}}, "measured": ["Measured at an unlisted temperature: a = 5.699 Å and c = 4.815 Å (Cussen and Battle, Chemistry of Materials 12, 831, 2000; COD 4002228). The relaxed volume is 1.3% smaller. In the measured cell, the relaxed fractional coordinates put every atom within 0.01 Å of its measured place."], "notes_on_the_results": {"notes": ["Relaxed BaMnO₃: space group P6_3/mmc, 10 atoms in the primitive cell, 13.37 Å³ per atom, 5.97 g/cm³", "The crystal began in space group P6_3mc with 10 atoms in the primitive cell, and ended within 0.03 Å of this higher symmetry.", "Neighbours: Ba has 12 O (6 at 2.85 and 6 at 2.99 Å) [BaO₁₂ anticuboctahedron]. Mn has 6 O at 1.90 Å and 2 Mn at 2.39 Å [MnO₆ octahedron, angles 85 to 95°]. O has 2 Mn at 1.90 Å (78° apart) and 4 Ba (2 at 2.85 and 2 at 2.99 Å). The shortest Ba–Mn distance is 3.49 Å.", "DFT ends in this structure both from the starting structure and from a learned potential's guess.", "Formation energy: −2.514 eV per atom, from bcc Ba (space group Im-3m), antiferromagnetic γ-Mn (space group I4/mmm, not its usual form) and O₂ molecules.", "Magnetism: antiferromagnetic, with no net moment. Spins are opposed in all of the Mn–Mn pairs at 2.39 Å. The spins form alternating (102) layers, 2.1 Å apart. The moments within atomic spheres, whose radii are about 0.4 of each atom's shortest bond and so grow with it, are Mn ±2.16 μB.", "This is the lowest state found from 12 collinear starts. On the structure relaxed from parallel spins, rougher runs with fewer k-points give the states these energies in meV per Mn, by the share of Mn–Mn pairs that are opposed: this order (all at 2.44 Å and 2/3 at 5.68 Å), −243; all at 2.44 Å and none at 5.68 Å, −240; half at 2.44 Å and 2/3 at 5.68 Å, −132; half at 2.44 Å and none at 5.68 Å, −130; parallel, 0. With each relaxed and with the full k-points, this state lies 267 meV per Mn below parallel spins. The list leaves out further states, from −4.5 up. In the list, the state at 0 is a metal.", "Band gap (rev-vdW-DF2): 1.73 eV, indirect. The least direct gap is 1.92 eV. That is in the zone of the magnetic cell, which is twice as large as the crystal's primitive cell and folds its bands."]}, "run_times": {"this_calculation": ["The learned potential PET-OMat, first guess at the structure, which DFT may not use (10 atoms): 10 s on 4 vCPUs (Intel Xeon).", "VASP, rev-vdW-DF2 single point, 10 runs (10 atoms, light settings): from 41 s (5×5×5 k-mesh, spin-polarised) to 2.5 min (180 k-points, spin-polarised) on 16 vCPUs, summing to 12 min.", "VASP, rev-vdW-DF2 single point, 7 runs (20 atoms, spin-polarised, light settings): from 88 s (75 k-points) to 4.8 min (108 k-points) on 32 vCPUs, summing to 22 min.", "The learned potential PET-OMat, finite-difference Hessian to precondition DFT's relaxation, 8 runs: from 7 s (10 atoms) to 10 s (20 atoms) on 4 vCPUs (Intel Xeon), summing to 70 s.", "VASP, rev-vdW-DF2 relaxation, 5 runs (10 atoms, spin-polarised): from 2.8 min (80 k-points, 3 steps) to 7.6 min (392 k-points, 3 steps) on 16 vCPUs (AMD EPYC), summing to 24 min.", "VASP, rev-vdW-DF2 relaxation, 3 runs (20 atoms, spin-polarised): from 6.1 min (24 k-points, 5 steps) to 9.0 min (18 k-points, 6 steps) on 32 vCPUs, summing to 23 min.", "VASP, rev-vdW-DF2 single point with band energies (20 atoms, 80 k-points, bands at 102 k-points, spin-polarised): 13 min on 32 vCPUs (Intel Xeon).", "Together these used 41 vCPU-hours."]}}